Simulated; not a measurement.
{"formula": "RbBeVO4", "space_group": "Pna2_1", "property": "spin–orbit splittings at the band edges", "method": {"name": "r²SCAN with spin–orbit coupling", "program": "dft", "known_error": "In our tests on 11 semiconductors with no atom heavier than tellurium, r²SCAN's split-off energies were typically 5% under the measured ones (in Carrier and Wei, arXiv:cond-mat/0403409), while its gaps are usually too narrow, and its spin splittings have had only one test against measurement (Sakano et al., arXiv:1205.3005)."}, "notes": ["The bands, and so the gap, were made self-consistent with spin–orbit coupling, with no atom moved.", "Coordinates of k are in the reciprocal axes of the conventional cell.", "The remaining notes are on the crystal's structure and ground state.", "In a chromate or an alkali metal's vanadate, the gap in r²SCAN can be too wide, as four were by 15 to 23% in our tests."], "caution": "The crystal's structure or ground state is in some doubt; see the notes after the results.", "structure": {"cell": {"a": 8.555, "b": 9.153, "c": 5.3}, "sites": [["Rb", "4a", 0.0053, 0.2122, 0], ["Be", "4a", 0.1934, 0.4138, 0.4826], ["V", "4a", 0.1939, 0.5784, 0.9817], ["O", "4a", 0.0029, 0.4215, 0.4845], ["O", "4a", 0.2417, 0.2488, 0.403], ["O", "4a", 0.2375, 0.0278, 0.7725], ["O", "4a", 0.24, 0.9556, 0.2604]], "relaxed_in": "r²SCAN", "starting_structure": "a guess, made by putting other elements into another crystal's structure, and relaxing or resizing it with learned potentials"}, "values": {"r²SCAN_gap_without_the_coupling_eV": 3.89, "r²SCAN_gap_with_the_coupling_eV": 3.89, "valence_top_at": "near k = (0, 0, 0.33)", "conduction_bottom_at": "Γ", "valence_spin_splitting_meV": 0, "conduction_spin_splitting_meV": 0, "conduction_spin_splitting_coefficient_α_eV_Å": "under 0.05"}, "ground_state": {"method": "r²SCAN", "program": "dft", "energy_above_hull_meV_per_atom": 8, "magnetic_order": "none"}, "notes_on_the_results": {"notes": ["Without the coupling, neither edge is a threefold level that lies clear of the other bands, so no split-off energy is given.", "Spins at the valence edge: the band's two branches lie within 1 meV of each other. The edge lies 0.198 Å⁻¹ from the zone-boundary point k = (0, 0, 0.5), where time reversal makes them meet, and 9.8 meV higher than the band there. That is more than the splitting, so the edge has been moved by something else, and no linear coefficient describes it.", "Spins at the conduction edge: the band's two branches lie within 1 meV of each other. Near Γ they have no splitting that is linear in k, or one with a coefficient under 0.05 eV Å. The fit gives about 0.018, which is too small to be resolved here.", "The remaining notes are on the crystal's structure and ground state.", "The crystal lies 8 meV per atom above another structure of this formula, one from our own calculations in space group F-43m."]}, "run_times": {"this_property": ["r²SCAN+SOC single point with band energies (28 atoms, 24 k-points, with a search for the band edges over many further k-points): 2.5 min on 16 vCPUs (Intel Xeon)."]}}